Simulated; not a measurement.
{"formula": "U(BH4)4", "space_group": "Cmcm", "property": "surface energy and band edges", "of": {"face": "(1 0 0)", "terminations": ["3 H, with H at 0.46 Å beneath it as cut", "2 H, with UB2H4 at 1.00 Å beneath it as cut"]}, "method": {"name": "r²SCAN+rVV10 on a slab", "program": "dft"}, "notes": ["The cut parts a slightly buckled plane of atoms, and a face that ends in the whole plane can have very different values.", "The cut breaks 8.9 U–H (2.28 to 2.40 Å) bonds per nm², for the two new faces together.", "The slab's two sides differ, so its energy and stress are their means, and any pair of numbers is in the order of the terminations.", "The slab is bare and stoichiometric. A learned potential (PET-OMat) chose its cut.", "The values leave out spin–orbit coupling.", "The remaining notes are on the crystal's structure and ground state.", "A real form can lie above another if it is made at high pressure or temperature. DFT can also misrank two forms, as r²SCAN puts rutile above anatase, and hcp Co above bcc.", "A partly filled 5f shell has several states in r²SCAN, and a calculation can end in one that is up to 0.1 eV per atom above the lowest, with another gap and another ranking of the magnetic orders.", "The ground state's moments on uranium are the spins alone, without the orbital moments that spin–orbit coupling brings. The real moments on uranium, and their order, may be quite different, or they may vanish.", "r²SCAN puts the filled 5f levels of uranium too high and the empty ones too low, so the real gap may be much wider than r²SCAN's.", "r²SCAN+rVV10 can choose the wrong magnetic order, or give one to a crystal that really has none."], "caution": "Some of these results are doubtful; see the notes after them.", "values": {"mean_surface_energy_J_per_m2": null, "ionisation_energy_eV": null, "electron_affinity_eV": null}, "structure": {"cell": {"a": 7.883, "b": 7.794, "c": 11.596}, "sites": [["U", "4c", 0, 0.1954, 0.25], ["B", "8f", 0, 0.2648, 0.0392], ["B", "8g", 0.2135, 0.9046, 0.25], ["H", "8f", 0, 0.3014, 0.5606], ["H", "8f", 0, 0.3913, 0.104], ["H", "8g", 0.1375, 0.4531, 0.25], ["H", "8g", 0.2024, 0.7474, 0.25], ["H", "16h", 0.1266, 0.182, 0.0707], ["H", "16h", 0.1475, 0.0405, 0.662]], "relaxed_in": "r²SCAN+rVV10", "starting_structure": "a calculated one from the Materials Project", "slab": {"atoms": 252, "thickness_A": 23.6, "surface_cell": {"a": 7.79, "b": 11.6, "gamma": 90.0}}}, "ground_state": {"method": "r²SCAN+rVV10", "program": "dft", "energy_above_hull_meV_per_atom": 7, "magnetic_order": "ferromagnetic", "kind_of_order_is_decided_in_this_method": false}, "notes_on_the_results": {"notes": ["Those differ slightly, which adds to the error of any difference between the runs, and can by itself fail a check.", "As cut, the slab has an electric field inside, from a polar cut or from charge that passes between its sides, and it wasn't relaxed. Another termination of this face needn't have one. Such a field tilts a slab's levels, and makes its energy depend on its thickness. So its figures are unreliable, and none is given as a value.", "The remaining notes are on the crystal's structure and ground state.", "The crystal lies 7 meV per atom above another structure of this formula, one from the Materials Project in space group P4_32_12.", "The magnetic order is undecided, since the lowest states are too close to rank with confidence."], "on_the_method": {"known_error": "None applies, since it gives no value."}}, "run_times": {"this_property": ["The learned potential PET-OMat, first guess at the structure, which DFT may not use (42 atoms): 21 s on 4 vCPUs (AMD EPYC).", "The learned potential PET-OMat, screening and relaxations of candidate slabs, 8 runs: from 8 s (at most 96 atoms) to 18 min (at most 200 atoms, 10 faces) on 16 vCPUs, summing to 53 min.", "r²SCAN+rVV10 single point, 2 runs (spin-polarised, cell with vacuum): 11 min (168 atoms, 35 k-points) and 51 min (252 atoms, 12 k-points) on 16 vCPUs (AMD EPYC).", "r²SCAN+rVV10 single point, 7 runs (spin-polarised): from 17 s (42 atoms, 108 k-points) to 3.2 min (252 atoms, 12 k-points, cell with vacuum) on 16 vCPUs (AMD EPYC), summing to 11 min.", "r²SCAN+rVV10 relaxation in a fixed cell, 3 runs (6 k-points, spin-polarised, cell with vacuum): from 6.5 min (168 atoms, 25 steps) to 12 min (168 atoms, 32 steps) on 16 vCPUs (AMD EPYC), summing to 26 min.", "r²SCAN+rVV10 single point with band energies, 3 runs (spin-polarised): from 9 s (42 atoms, 18 k-points, bands at 1 k-point) to 4.3 min (252 atoms, 12 k-points, bands at 14 k-points, cell with vacuum) on 16 vCPUs (AMD EPYC), summing to 4.6 min.", "HSE06 single point with band energies, 2 runs (42 atoms, 18 k-points, bands at 3 k-points, spin-polarised): 2.7 to 2.9 min each on 16 vCPUs (AMD EPYC).", "PBEsol+U single point, 2 runs (42 atoms, 8 k-points, spin-polarised): 11 to 12 s each on 4 vCPUs (AMD EPYC).", "PBEsol+U search for the lowest filling of the orbitals (42 atoms, 8 k-points, spin-polarised, light settings): 33 s on 4 vCPUs (AMD EPYC).", "HSE06 single point, with its SCF unconverged, 2 runs (168 atoms, 6 k-points, spin-polarised, cell with vacuum): 11 to 15 min each on 32 vCPUs (AMD EPYC).", "r²SCAN+rVV10 relaxation in a fixed cell, 2 runs (168 atoms, spin-polarised, cell with vacuum): 25 min (6 k-points, 8 steps) and 25 min (20 k-points, 4 steps) on 16 vCPUs (AMD EPYC).", "Together these used 70 vCPU-hours.", "These runs were for 4 cuts of its faces together."]}}